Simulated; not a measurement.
{"formula": "Sr5(PO4)3F", "space_group": "P6_3/m", "property": "lattice thermal conductivity", "of": {"temperature_K": 600}, "method": {"name": "the phonons' Boltzmann equation with three-phonon, four-phonon and isotope scattering, and wave-like tunnelling between branches, on forces from r²SCAN", "program": "The DFT code, phono3py 4.13 and FourPhonon 1.3, with our own scripts for the force constants", "known_error": "In our tests near 300 K, some in PBEsol, crystals that were too anharmonic for this method or had imaginary modes came out at 0.3 to 4 times the measured value."}, "notes": ["An element's sites are numbered in the order in which the structure lists them.", "Wavevectors q are in the reciprocal axes of the conventional cell.", "The remaining notes are on the crystal's structure and ground state.", "The gap in r²SCAN is typically 20 to 30% too narrow, by our tests."], "caution": "Some of these results are doubtful; see the notes after them.", "values": {"conductivity_W_per_m_K": null}, "structure": {"cell": {"a": 9.725, "c": 7.299}, "sites": [["Sr", "4f", "1/3", "2/3", -0.0003], ["Sr", "6h", 0.0143, 0.2545, 0.25], ["P", "6h", 0.4001, 0.3679, 0.25], ["O", "6h", 0.1494, 0.6688, 0.25], ["O", "6h", 0.5362, 0.1197, 0.25], ["O", "12i", 0.0845, 0.3448, 0.5789], ["F", "2a", 0, 0, 0.25]], "relaxed_in": "r²SCAN", "starting_structure": "a measured one from the Crystallography Open Database"}, "ground_state": {"method": "r²SCAN", "program": "dft", "energy_above_hull_meV_per_atom": 0, "magnetic_order": "none"}, "notes_on_the_results": {"notes": ["The conductivity isn't settled, since at 600 K the calculated widths of its phonons are on average 11.9% of their frequencies, and we trust this perturbation theory only up to 8%. Without four-phonon scattering, whose calculated rates are unsure once they are so high, the mean width would be 6.1%. The fitted force constants give no imaginary phonon.", "The solution itself came to 0.92 W/(m K), as a mean over directions. That and the figures below may be far off, and count as no values. In our tests, crystals that were too anharmonic mostly came out at 0.4 to 0.9 times their measured conductivities, but CuI at 4 times. The force constants were fitted to the forces in 34 randomly displaced supercells, with Born charges found by perturbation theory with r²SCAN.", "By direction, the solution came to 0.92 W/(m K) in the plane of a and b, and 0.91 along c.", "The heat capacity is 2.59 MJ/(m³ K). In displacements as large as classical thermal motion's, the cubic forces are 20% of the harmonic ones. The strongest bonds set that figure, which says little of a loosely held atom. Over all the modes, most of which carry little heat, the phonons' widths are on average 11.9% of their frequencies, and would be 6.1% without four-phonon scattering. Four-phonon collisions make 32% of the scattering of those that carry the heat.", "Half of the heat is carried by phonons below 45 cm⁻¹, and nine tenths below 193, in a spectrum that reaches 1105 and whose widest gap runs from 597 to 941. Half is carried by free paths of over 7.4 nm, in modes that hold 0.30% of the heat capacity. Half is carried by phonons that are faster than 2.9 km/s, and half by those that live longer than 2.5 ps. These medians follow whichever modes still carry the heat, so more scattering can raise them.", "By frequency, in steps of 50 cm⁻¹ from zero, the shares of the heat are 58, 20, 10, 3, 2, 0 and 2%, with 5% above 350. By branch, counted from the lowest at each wavevector, the first 6 carry 17, 33, 19, 1, 2 and 0%, and the other 120 together 28%.", "These are the 8 modes with the largest shares of the heat on this mesh of 125 wavevectors, each with its number of equivalent wavevectors, its frequency, speed and lifetime, and their joint share: branch 2 at q = (1/5, 0, 0), ×6, 25 cm⁻¹, 3.1 km/s, 12 ps, 17.6%; branch 3 at q = (1/5, 0, 0), ×6, 45 cm⁻¹, 5.5 km/s, 2.8 ps, 13.0%; branch 1 at q = (1/5, 0, 1/5), ×12, 37 cm⁻¹, 2.8 km/s, 2.9 ps, 6.8%; branch 2 at q = (1/5, 0, 1/5), ×12, 40 cm⁻¹, 3.1 km/s, 1.6 ps, 4.9%; branch 3 at q = (0, 0, 1/5), ×2, 55 cm⁻¹, 5.3 km/s, 2.4 ps, 4.6%; branch 1 at q = (1/5, 0, 0), ×6, 24 cm⁻¹, 2.9 km/s, 3.1 ps, 3.9%; branch 2 at q = (1/5, 1/5, 0), ×6, 43 cm⁻¹, 3.0 km/s, 2.8 ps, 3.0%; branch 1 at q = (0, 0, 1/5), ×2, 28 cm⁻¹, 3.0 km/s, 4.6 ps, 2.8%. The modes nearest Γ also stand for the longer waves that the mesh misses, so their shares, and those of the lowest frequencies, depend on the mesh. The four-phonon rates are sampled at random, so the lifetime and share of a mode that is scattered mostly that way can be far off.", "It would be 27% higher without four-phonon scattering, the same with one isotope of each element, and the same by relaxation times. Tunnelling between modes gives 61% of it, or 0.56 W/(m K), which is left out of the shares of the heat above. Our own correction for the longest sound waves, which phono3py's mesh samples poorly, gives 9% of the conductivity. In grains of 100 nm, whose walls scatter every phonon, it is 0.87 W/(m K), or 95% as much. Of the heat in those grains, tunnelling aside, half is carried below 45 cm⁻¹ and nine tenths below 209, and the lowest three branches carry 65%. With the bulk crystal's tunnelling, the conductivity within such a grain is 0.87 W/(m K) along a, 0.87 along b and 0.89 along c. Tunnelling isn't calculated again for the mean values without four-phonon scattering, with one isotope of each element and in grains, but is held at 0.56 W/(m K).", "By the fitted force constants, the lowest optical mode at Γ is 58 cm⁻¹, with 57% of its kinetic energy on Sr (44% on Sr1 and 13% on Sr2) and 39% on O (24% on O3); and the lowest mode of the waves that double the cell, at M, is 44 cm⁻¹, with 45% of its kinetic energy on F, 28% on O (22% on O3) and 24% on Sr (14% on Sr2 and 10% on Sr1).", "At 600 K its phonons are strongly damped. Heat then also shifts their frequencies, which is left out, and can change the value by a third or more.", "A separate calculation of its harmonic spectrum, by frozen waves, found no imaginary mode at its own wavevectors."]}, "run_times": {"this_property": ["Drawing of randomly displaced supercells: 4 s on 4 vCPUs (Intel Xeon).", "r²SCAN single point, 38 runs: from 12 s (126 atoms, 2 k-points) to 35 s (210 atoms, 2 k-points) on 16 vCPUs (AMD EPYC), summing to 14 min.", "r²SCAN DFPT permittivity and Born charges with their ground state (42 atoms, 36 k-points, further k-points of its own for the field's response): 37 s on 16 vCPUs (AMD EPYC).", "phono3py and FourPhonon, phonon Boltzmann transport with three-phonon scattering and randomly sampled four-phonon processes, after a fit of force constants to given forces (42 atoms, 125 three-phonon q-points): 4.6 min on 16 vCPUs (AMD EPYC).", "Together these used 5.1 vCPU-hours."]}}